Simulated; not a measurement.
{"formula": "AgMg2AlS4", "space_group": "I-42m", "property": "pair of antisites", "of": {"defect": "Ag and Mg on each other's sites", "charge": 0}, "method": {"name": "r²SCAN supercell, relaxed in a fixed cell", "program": "dft", "known_error": "It wasn't checked against measurement; in our tests larger cells changed it by up to 0.52 eV, and may change it by more where the two atoms aren't neighbours or leave their sites."}, "notes": ["Two nearby atoms of unlike elements, from among Ag, Al and Mg, were exchanged in a supercell of 64 atoms that repeats every 11.4 Å, and all atoms were relaxed in the fixed cell.", "Only the neutral defect was calculated, though in a crystal with a gap a charged one may cost less.", "The remaining notes are on the crystal's structure and ground state.", "r²SCAN puts Cu's and Ag's filled d levels too high, so such a compound's gap is typically 0.6 to 1.1 eV too narrow, and can close."], "values": {"energy_to_exchange_two_nearby_atoms_eV": 0.53}, "structure": {"cell": {"a": 5.718, "c": 10.754}, "sites": [["Ag", "2a", 0, 0, 0], ["Mg", "4d", 0, 0.5, 0.25], ["Al", "2b", 0, 0, 0.5], ["S", "8i", 0.2264, 0.2264, 0.3772]], "relaxed_in": "r²SCAN", "starting_structure": "a calculated one, made by putting other elements into a structure from the Materials Project or the Crystallography Open Database and relaxing it with the learned potential PET-OMat"}, "ground_state": {"method": "r²SCAN", "program": "dft", "energy_above_hull_meV_per_atom": 9, "magnetic_order": "none"}, "notes_on_the_results": {"notes": ["The cheapest pair is Ag–Mg (3.92 Å), whose exchange takes 0.53 eV.", "The mean distance to the atoms that were nearest to each site goes from 2.58 to 2.48 Å with Mg on Ag's site (4 S) and from 2.45 to 2.54 Å with Ag on Mg's site (4 S).", "The crystal's gap in r²SCAN is 2.94 eV, and the swap leaves 2.0 electrons in it, about 0.3 eV above the valence band. Further filled levels lie up to about 0.2 eV above the valence band.", "A learned potential (PET-OMat) gave DFT its first guesses, and found no other low minimum by pushing the atoms around this pair, leaving aside any in which it goes back. Also relaxed: Al–Mg (3.92 Å), 0.16 eV higher. A further pair was relaxed only with that potential, which puts Ag–Al (4.04 Å) higher, though it can misrank them."]}, "run_times": {"this_property": ["The learned potential PET-OMat, relaxations of a supercell with an antisite pair (64 atoms, 3 defect positions): 32 s on 16 vCPUs (AMD EPYC).", "r²SCAN relaxation in a fixed cell, 3 runs (64 atoms, 9 k-points, 4 steps): 31 to 32 s each on 16 vCPUs (AMD EPYC), summing to 94 s.", "r²SCAN single point, 5 runs (64 atoms): from 34 s to 44 s (both of those: 9 k-points, spin-polarised) on 16 vCPUs (AMD EPYC), summing to 3.1 min.", "r²SCAN single point, 2 runs (8 atoms): 6 s (72 k-points) and 8 s (128 k-points) on 4 vCPUs (AMD EPYC).", "Together these used 84 vCPU-minutes.", "Its runs, timed or not, include those on the perfect crystal."]}}